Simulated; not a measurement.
{"formula": "Sc3AgIn2", "space_group": "P4/mmm", "property": "magnetic ordering temperature, exchange couplings and magnons", "method": {"name": "r²SCAN linear response, with a classical Monte Carlo", "program": "The DFT code and UppASD 6.0.2"}, "notes": ["The spins are turned slightly, with all the electrons free to relax, and the energy is mapped on E = −Σ J e·e over pairs of unit vectors, so a positive J favours parallel spins.", "The response is on a k-mesh of 675 points, with 132 empty bands and a smearing of 0.1 eV.", "The Curie–Weiss temperature is much rougher than an ordering temperature, and can have the wrong sign where couplings compete.", "A coupling's neighbours are the number of such pairs that an atom of its first site has, on average.", "An element's sites are numbered as they come in the structure.", "The remaining notes are on the crystal's structure and ground state.", "r²SCAN can give a metal moments that are too large, or that the real one lacks, and can choose the wrong order."], "caution": "Some of these results are doubtful; see the notes after them.", "values": {"neel_temperature_K": 136, "mean_field_temperature_K": 244, "curie_weiss_temperature_K": 241, "model_keeps_the_order": true, "magnon_bandwidth_meV": 735, "mean_spins_within_spheres_μB": {"Sc1": 0.35}, "chief_couplings": [{"pair": "Sc1–Sc1", "distance_Å": 3.35, "neighbours": 4, "spins": "parallel", "J_meV": 15.1}, {"pair": "Sc1–Sc1", "distance_Å": 4.74, "neighbours": 4, "spins": "parallel", "J_meV": -3.6}, {"pair": "Sc1–Sc1", "distance_Å": 6.71, "neighbours": 4, "spins": "parallel", "J_meV": 3.4}, {"pair": "Sc1–Sc1", "distance_Å": 7.5, "neighbours": 8, "spins": "parallel", "J_meV": 0.36}, {"pair": "Sc1–Sc1", "distance_Å": 11.51, "neighbours": 2, "spins": "opposed", "J_meV": -1.0}]}, "structure": {"cell": {"a": 3.353, "c": 11.514}, "sites": [["Sc", "1a", 0, 0, 0], ["Sc", "2g", 0, 0, 0.3486], ["Ag", "1d", 0.5, 0.5, 0.5], ["In", "2h", 0.5, 0.5, 0.1765]], "relaxed_in": "r²SCAN", "starting_structure": "a calculated one from the Alexandria database"}, "ground_state": {"method": "r²SCAN", "program": "dft", "energy_above_hull_meV_per_atom": 19, "magnetic_order": "antiferromagnetic"}, "notes_on_the_results": {"notes": ["In this calculation it is a metal. The moment on Sc2 (0.16 μB) counts as induced, and not as a spin.", "All of one atom's couplings add up to: Sc1 +63.1 meV. In such a sum each counts as positive where it favours this order. The model fades them out between 7 and 14 Å, and each sum is of the faded ones, though the chief couplings are given whole. In the model, parallel spins lie 0.40 meV per spin above this order, with the structure held.", "In the model this order is stable against every small turn, so no spiral, canting or other order lies lower.", "In one direction its order has next to no stiffness, since its layers or chains are hardly coupled or since couplings cancel, and a lone layer or chain of such spins never quite orders. So the Monte Carlo's figure is only an estimate: the temperature at which the order spreads across the finite sample that was simulated, or across one of its layers. Whether and where the real crystal orders would depend on its anisotropy and on quantum fluctuations, which are left out. In at least one direction its spins are joined only by pairs over 10.5 Å apart, whose couplings the model mostly or wholly fades out, so the metal's own may be stronger.", "The magnons are from linear spin-wave theory without anisotropy, and a softer mode lies below the long waves, so no speed is given for them. The higher magnons would be broadened by the electrons' spin flips. The model holds these small moments at a fixed size, so its magnons may be far off.", "Moments this small change their size as they turn, which the model leaves out, so the temperatures may be wrong by a factor of two or more."]}, "run_times": {"this_property": ["r²SCAN single point (12 atoms, 64 k-points, spin-polarised, light settings): 16 s on 4 vCPUs (AMD EPYC).", "r²SCAN single point with exchange couplings (12 atoms, 675 k-points, spin-polarised): 22 min on 16 vCPUs (AMD EPYC).", "UppASD, classical Heisenberg Monte Carlo temperature scan with the model's ground state and spin waves (2 spins and 98 couplings per cell, supercells of some thousands of spins): 41 s on 16 vCPUs (AMD EPYC).", "Together these used 6.0 vCPU-hours."]}}